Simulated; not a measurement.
{"material": "amorphous SiO₂/largely crystalline HfO₂ with an oxide layer of 50% Sn and 50% Sr", "family": "dipole layers between amorphous silica and largely crystalline hafnia", "design": {"dopant": "Sr", "codopant": "Sn", "share": 50}, "added_cations_1e14_per_cm2": {"Sn": 3.63, "Sr": 3.63}, "method": "Learned potentials made this structure. NEP89 quenched the two films, and PET-MAD relaxed them, and then, with every mass set to 25 u, melted the middle of the stack at 5000 K, held it at 3200 K for 4.5 ps, cooled it to 1400 K in 9 ps and then to 100 K, and relaxed it. r²SCAN at 500 eV (PAW, Γ point, dipole correction) then relaxed it for up to 12 steps, towards 0.12 eV/Å. Atoms tagged 0 stayed where the potentials put them, and those tagged 2 moved as one body. The undoped stacks' and crystalline oxides' values were calculated beforehand in the DFT code, with the same PAW files. A threshold shift is the vacuum step of a blank, which is the same stack with a layer of HfO₂, less this stack's.", "check_against_measurements": "This method missed its check: for six elements, differences between mean shifts were 0.32 V off, where 0.25 was allowed and predicting no change gives 0.44. That supports a large change's direction, and not its size. The other quantities are unchecked. No measured shift was compared for Sn. Measured with Sr alone, in other stacks: the most negative of five caps of unknown dose (Kirsch et al., Applied Physics Letters, 2008), whose shifts were 0.25 to 0.6 V in size (Sivasubramani et al., VLSI Symposium 2007).", "limits": "There is no silicon channel, gate metal or fixed charge, and the layer was put at the interface by hand. The potentials have no explicit long-range electrostatics. PET-MAD's energies favour large dipoles more than r²SCAN's do, so it probably exaggerates differences between layers. The slab's free faces can set its gap. The melt's height is fixed by an assumed volume for each oxide, which the added thickness mostly repeats.", "note": "This is one small glass. Its step scatters from glass to glass by 0.6 to 1.2 V, depending on the layer, so only the mean of many is a prediction. A state's shares are as the DFT code divides it among the atoms, and another division would give other shares.", "zero_of_the_shifts": "The blank only adds HfO₂ to HfO₂, which should shift nothing, yet its vacuum step lies 0.26 ± 0.05 V from that of the stack with no layer, for an unknown cause. So the zero of these shifts is unsure by about that much, and those from the blank were mostly more negative than the measured ones.", "threshold_shift_of_all_cells_V": {"mean": -0.624, "standard_error": 0.077, "cells": 123, "mean_from_the_stack_with_no_layer": -0.378}, "r2SCAN": {"vacuum_step_hafnia_less_silica_eV": 0.281, "slab_gap_eV": 2.819, "highest_filled_state_shares": {"O": 0.94, "Si": 0.0, "Hf": 0.05, "Sr": 0.0, "Sn": 0.0}, "lowest_empty_state_shares": {"O": 0.6, "Si": 0.06, "Hf": 0.02, "Sr": 0.03, "Sn": 0.29}, "threshold_shift_V": -1.908, "largest_force_left_eV_per_angstrom": 0.102, "dopants": {"Sn": {"effective_coordination_number": 5.07, "oxygen_bond_angstrom": 2.02, "share_of_its_oxygens_on_Si": 0.58, "share_of_its_oxygens_on_Hf": 0.37}, "Sr": {"effective_coordination_number": 4.93, "oxygen_bond_angstrom": 2.569, "share_of_its_oxygens_on_Si": 0.53, "share_of_its_oxygens_on_Hf": 0.42}}, "Si_O_Si_bridges": 41, "oxygens_on_one_Si": 14, "O_O_bonds": 0}, "structure_from_the_learned_potentials": {"cell_angstrom": [10.5, 10.5, 29.0], "elements": "O O O Si O Si Si Si O O O O O O Si O Si Si O O O O O O Si O Si O O Si Si Si O Si O O O Si Si O O O O O O O O Si O O O Si O Si O O O O O O Si O Si O Si O Si O Si O Si O O O O O O O Hf O O O O O O Hf Hf Hf O Hf O Hf O O Hf O O O O O O O O O O Hf O O Hf O O O O Hf O Hf Hf O O O O Hf O Hf O O Hf O O O Hf Hf O O Hf Hf Hf Hf O Hf Hf O O Hf O Sr O Sn O Sr O Sn O O O O Sn O O O O Sr Sr Sn", "tags": "10100011111111100111100011000101010111110011101110101110000000100111000011211211212212221111122212121121122211221111222221211221111121222221222111111111111111111111", "positions_angstrom": [[5.264, 10.256, 12.17], [4.009, 0.845, 5.662], [8.953, 2.387, 13.037], [4.506, 9.771, 5.777], [3.148, 3.468, 6.129], [2.521, 4.906, 6.726], [3.077, 4.805, 9.665], [8.712, 2.989, 9.067], [7.214, 1.2, 11.028], [3.685, 10.188, 14.885], [7.806, 5.261, 13.409], [0.971, 2.032, 11.942], [2.171, 6.924, 13.017], [9.462, 6.163, 15.344], [3.571, 3.353, 13.831], [4.399, 2.02, 8.022], [7.486, 9.611, 5.968], [3.733, 1.845, 9.507], [2.906, 3.264, 15.317], [3.115, 0.349, 9.776], [9.757, 8.321, 12.847], [7.993, 0.663, 5.827], [10.472, 0.589, 6.212], [8.596, 8.468, 5.554], [6.493, 10.238, 11.14], [7.636, 9.257, 11.702], [9.773, 7.464, 6.11], [3.448, 8.718, 5.066], [9.188, 4.302, 8.24], [1.958, 1.077, 12.856], [3.411, 1.947, 6.725], [8.012, 5.43, 15.009], [0.634, 7.739, 5.221], [9.848, 1.868, 11.806], [2.069, 1.305, 7.383], [3.914, 8.297, 10.638], [2.8, 4.445, 12.872], [9.243, 9.222, 11.62], [1.77, 5.525, 12.218], [7.128, 3.245, 9.33], [2.666, 6.396, 6.018], [0.243, 10.16, 8.607], [9.52, 8.361, 10.209], [2.825, 3.193, 9.746], [1.85, 5.423, 10.58], [9.349, 5.873, 6.037], [5.946, 9.869, 9.672], [2.732, 9.46, 10.613], [1.566, 8.524, 9.874], [8.902, 1.745, 8.105], [4.929, 2.124, 10.534], [9.834, 4.478, 6.751], [4.355, 5.589, 10.296], [6.443, 2.577, 10.644], [9.478, 2.816, 10.475], [1.863, 9.152, 6.906], [10.144, 7.732, 7.687], [6.03, 9.548, 5.196], [9.42, 3.087, 5.946], [0.948, 4.583, 6.9], [9.185, 1.55, 6.505], [3.348, 5.159, 8.083], [5.016, 7.099, 10.239], [7.209, 9.273, 7.531], [2.166, 7.961, 5.792], [6.663, 3.684, 11.77], [0.144, 8.612, 9.045], [0.174, 5.487, 12.637], [1.078, 0.036, 7.267], [4.611, 9.432, 7.375], [5.838, 8.989, 8.329], [5.655, 7.423, 8.718], [8.086, 0.276, 19.128], [3.233, 4.052, 20.14], [1.692, 4.288, 23.882], [5.792, 0.855, 20.333], [0.398, 8.055, 20.396], [4.131, 0.779, 23.932], [9.972, 7.289, 17.28], [6.14, 6.511, 18.018], [1.727, 2.541, 21.925], [0.152, 8.99, 18.15], [1.691, 0.788, 23.878], [6.944, 7.782, 23.882], [0.571, 4.186, 20.199], [5.568, 4.282, 22.408], [0.32, 4.285, 22.406], [8.237, 6.031, 23.506], [6.153, 2.507, 17.897], [6.92, 2.523, 19.66], [6.671, 6.217, 15.472], [2.138, 5.697, 19.74], [3.512, 5.793, 18.252], [4.134, 4.281, 23.933], [5.568, 0.78, 22.41], [9.381, 0.784, 23.934], [1.575, 2.923, 18.066], [1.729, 9.533, 21.924], [8.733, 2.942, 18.966], [9.384, 4.283, 23.932], [3.014, 9.038, 18.071], [5.644, 7.736, 20.24], [9.7, 2.536, 22.116], [10.142, 2.951, 16.498], [6.336, 4.409, 20.118], [8.235, 9.531, 23.508], [9.705, 9.536, 22.119], [4.452, 2.531, 22.119], [6.537, 9.614, 19.716], [8.116, 8.138, 19.817], [6.978, 6.033, 21.923], [9.703, 6.033, 22.113], [2.958, 7.602, 20.07], [1.39, 2.09, 16.088], [5.788, 9.23, 17.931], [10.208, 4.057, 18.29], [8.234, 2.533, 23.509], [4.453, 9.53, 22.116], [6.98, 9.527, 21.925], [6.943, 4.285, 23.879], [1.693, 7.782, 23.876], [2.014, 9.452, 19.797], [1.729, 6.03, 21.92], [7.244, 6.223, 19.652], [7.738, 3.876, 15.489], [4.454, 6.031, 22.116], [0.317, 0.786, 22.409], [3.034, 0.661, 19.898], [1.23, 1.039, 14.286], [4.294, 7.721, 16.28], [9.582, 9.529, 19.728], [2.189, 2.435, 19.901], [9.385, 7.781, 23.929], [0.426, 0.509, 20.247], [0.32, 7.782, 22.404], [5.572, 7.78, 22.409], [2.984, 6.03, 23.504], [2.983, 2.532, 23.507], [4.133, 7.78, 23.933], [4.33, 7.535, 18.511], [2.985, 9.529, 23.507], [6.977, 2.531, 21.926], [6.94, 0.782, 23.879], [2.585, 9.18, 16.158], [1.711, 0.334, 16.815], [5.135, 6.618, 13.529], [9.764, 0.238, 11.53], [7.155, 3.182, 13.638], [2.254, 10.125, 12.057], [8.073, 1.632, 16.722], [6.154, 6.983, 11.347], [5.414, 10.467, 14.104], [8.339, 8.274, 16.797], [0.949, 7.91, 15.656], [3.4, 1.905, 13.056], [8.812, 5.774, 18.372], [0.312, 7.084, 13.95], [6.622, 1.446, 14.554], [0.812, 5.881, 18.102], [5.099, 3.898, 14.058], [6.32, 8.801, 14.577], [5.035, 4.37, 16.94], [8.285, 5.766, 11.186], [6.413, 7.994, 16.424]]}, "structure_after_r2SCAN": {"cell_angstrom": [10.5, 10.5, 29.0], "elements": "O O O Si O Si Si Si O O O O O O Si O Si Si O O O O O O Si O Si O O Si Si Si O Si O O O Si Si O O O O O O O O Si O O O Si O Si O O O O O O Si O Si O Si O Si O Si O Si O O O O O O O Hf O O O O O O Hf Hf Hf O Hf O Hf O O Hf O O O O O O O O O O Hf O O Hf O O O O Hf O Hf Hf O O O O Hf O Hf O O Hf O O O Hf Hf O O Hf Hf Hf Hf O Hf Hf O O Hf O Sr O Sn O Sr O Sn O O O O Sn O O O O Sr Sr Sn", "tags": "10100011111111100111100011000101010111110011101110101110000000100111000011211211212212221111122212121121122211221111222221211221111121222221222111111111111111111111", "positions_angstrom": [[5.349, 10.227, 12.155], [4.009, 0.845, 5.662], [9.006, 2.242, 13.007], [4.506, 9.771, 5.777], [3.148, 3.468, 6.129], [2.521, 4.906, 6.726], [3.13, 4.776, 9.66], [8.729, 2.983, 9.075], [7.283, 1.154, 10.964], [3.748, 9.995, 14.712], [8.084, 5.033, 13.353], [1.034, 1.975, 11.87], [2.252, 6.87, 12.983], [9.613, 6.001, 15.309], [3.658, 3.27, 13.764], [4.399, 2.02, 8.022], [7.486, 9.611, 5.968], [3.764, 1.816, 9.513], [2.985, 3.149, 15.236], [3.151, 0.317, 9.734], [9.814, 8.251, 12.839], [7.993, 0.663, 5.827], [10.472, 0.589, 6.212], [8.596, 8.468, 5.554], [6.559, 10.2, 11.116], [7.7, 9.199, 11.647], [9.773, 7.464, 6.11], [3.448, 8.718, 5.066], [9.188, 4.302, 8.24], [2.019, 1.015, 12.785], [3.411, 1.947, 6.725], [8.161, 5.287, 14.948], [0.634, 7.739, 5.221], [9.914, 1.796, 11.767], [2.069, 1.305, 7.383], [3.939, 8.26, 10.617], [2.91, 4.401, 12.823], [9.307, 9.162, 11.612], [1.855, 5.467, 12.192], [7.147, 3.234, 9.322], [2.666, 6.396, 6.018], [0.243, 10.16, 8.607], [9.592, 8.295, 10.208], [2.865, 3.168, 9.746], [1.912, 5.407, 10.553], [9.349, 5.873, 6.037], [5.956, 9.864, 9.662], [2.773, 9.422, 10.565], [1.626, 8.5, 9.788], [8.902, 1.745, 8.105], [4.976, 2.073, 10.515], [9.834, 4.478, 6.751], [4.424, 5.543, 10.263], [6.486, 2.529, 10.631], [9.519, 2.777, 10.459], [1.863, 9.152, 6.906], [10.144, 7.732, 7.687], [6.03, 9.548, 5.196], [9.42, 3.087, 5.946], [0.948, 4.583, 6.9], [9.185, 1.55, 6.505], [3.348, 5.159, 8.083], [5.046, 7.07, 10.247], [7.209, 9.273, 7.531], [2.166, 7.961, 5.792], [6.711, 3.614, 11.765], [0.174, 8.601, 9.032], [0.27, 5.412, 12.61], [1.078, 0.036, 7.267], [4.611, 9.432, 7.375], [5.838, 8.989, 8.329], [5.655, 7.423, 8.718], [8.252, 0.037, 19.01], [3.399, 3.793, 19.982], [1.869, 4.032, 23.754], [5.962, 0.596, 20.21], [0.563, 7.792, 20.261], [4.308, 0.523, 23.804], [10.125, 7.098, 17.26], [6.304, 6.285, 17.858], [1.904, 2.286, 21.798], [0.337, 8.81, 18.07], [1.868, 0.532, 23.751], [7.12, 7.527, 23.755], [0.74, 3.949, 20.076], [5.745, 4.027, 22.281], [0.497, 4.029, 22.279], [8.413, 5.776, 23.379], [6.303, 2.213, 17.788], [7.075, 2.265, 19.545], [6.823, 6.142, 15.256], [2.31, 5.453, 19.617], [3.663, 5.562, 18.096], [4.31, 4.025, 23.805], [5.745, 0.525, 22.282], [9.558, 0.528, 23.807], [1.703, 2.707, 17.952], [1.906, 9.277, 21.797], [8.879, 2.708, 18.836], [9.561, 4.027, 23.804], [3.169, 8.801, 17.936], [5.823, 7.474, 20.096], [9.876, 2.28, 21.989], [10.258, 2.79, 16.376], [6.497, 4.162, 19.964], [8.412, 9.275, 23.38], [9.882, 9.28, 21.991], [4.628, 2.275, 21.991], [6.714, 9.367, 19.599], [8.302, 7.894, 19.666], [7.155, 5.778, 21.796], [9.88, 5.778, 21.986], [3.144, 7.362, 19.933], [1.51, 1.942, 16.006], [5.919, 9.012, 17.824], [10.343, 3.849, 18.189], [8.41, 2.277, 23.382], [4.63, 9.274, 21.989], [7.156, 9.272, 21.798], [7.12, 4.029, 23.752], [1.87, 7.526, 23.748], [2.18, 9.207, 19.673], [1.906, 5.774, 21.792], [7.374, 5.991, 19.531], [7.802, 3.771, 15.489], [4.63, 5.775, 21.989], [0.494, 0.531, 22.281], [3.192, 0.416, 19.751], [1.282, 0.933, 14.196], [4.454, 7.536, 16.082], [9.754, 9.311, 19.652], [2.334, 2.181, 19.779], [9.562, 7.526, 23.801], [0.599, 0.292, 20.134], [0.497, 7.526, 22.276], [5.748, 7.525, 22.282], [3.161, 5.774, 23.377], [3.16, 2.277, 23.38], [4.31, 7.524, 23.805], [4.484, 7.296, 18.364], [3.161, 9.274, 23.379], [7.154, 2.276, 21.799], [7.117, 0.526, 23.752], [2.697, 9.012, 16.062], [1.856, 0.164, 16.692], [4.988, 6.638, 13.616], [9.84, 0.167, 11.481], [7.239, 3.09, 13.617], [2.288, 10.062, 11.996], [8.248, 1.413, 16.626], [6.147, 6.961, 11.388], [5.521, 10.369, 14.091], [8.509, 8.09, 16.713], [1.057, 7.76, 15.6], [3.454, 1.842, 12.968], [8.958, 5.545, 18.267], [0.374, 6.981, 13.914], [6.679, 1.376, 14.519], [0.967, 5.666, 18.002], [5.183, 3.795, 14.013], [6.526, 8.773, 14.539], [5.219, 4.115, 16.864], [8.259, 5.77, 11.182], [6.591, 7.836, 16.323]]}, "run_times": ["melt and quench of 2 cells with the learned potential PET-MAD, 64 runs (164 atoms): 2,154 to 6,388 s each on 4 vCPUs (AMD EPYC, Intel Xeon).", "r²SCAN relaxation, 127 runs (164 atoms): 113 to 1,072 s each on 16 vCPUs (AMD EPYC, Intel Xeon).", "HSE06 single point, 3 runs (164 atoms): 432 to 1,224 s each on 16 vCPUs (AMD EPYC, Intel Xeon)."]}